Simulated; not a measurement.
{"material": "A free film of antipolar orthorhombic (Pbca) HfO2 with (201) faces, 8 layers of cations thick, at its crystal's own lattice, with 3 × (H2O taken up) on each face of the cell", "series": ["A free film of antipolar orthorhombic (Pbca) HfO2 with (201) faces, 8 layers of cations thick, at its crystal's own lattice, with both faces ended alike. What changes is the ending.", "A free film of a compound in the phase antipolar orthorhombic (Pbca) with (201) faces, 8 layers of cations thick, at its crystal's own lattice, with 3 × (H2O taken up) on each face of the cell. What changes is the compound.", "A free film of antipolar orthorhombic (Pbca) HfO2 with (201) faces, 8 layers of cations thick, at its crystal's own lattice, with n × (H2O taken up) on each face of the cell. What changes is the number n."], "method": "Plane-wave PAW DFT in VASP 6.6.1, with static nuclei and a 600 eV cutoff, on a neutral periodic film of Hf32O70H12 with 14 Å of vacuum and a dipole correction. It was cut from the crystal's r²SCAN+rVV10 structure (indexed on a cell of 9.976, 5.215 and 5.042 Å at 90.0°, 90.0° and 90.0°), with a face of 5.215 × 14.184 Å at 90.0°. Energies are on a 2×1 k-mesh that is shifted off Γ. Levels are on a 2×2 one with Γ, which can miss a band's edge, and so are HSE06's energies, as differences from r²SCAN+rVV10's. One-shot HSE06 is HSE06's energy and levels on r²SCAN+rVV10's orbitals, without self-consistency. There is no vibrational energy, substrate or electrode. The learned potential PET-MAD, with an electrostatic term of ours, relaxed 3162 arrangements of a face on 5 cuts of the crystal, with the inside held, and then 128 whole films. It also relaxed 4 starts made from the forms that like films take at another thickness or strain, in a smaller cell or in a like compound. With steps from PET-MAD, r²SCAN+rVV10 relaxed 3 structures, and this is the lowest that keeps the phase. The others ended +0.00 and +0.08 eV from it. No larger cell was searched, and no other phase unless this film or a like one fell into it. Every atom was free, with no symmetry. The other functionals' values are single points on that structure and on its crystal's. By our own marks, a film keeps its phase if at most a twentieth of its middle layers' bonds break, as few are new, and as vectors they lie within 0.35 Å of the crystal's on average. A bond that moves by over 1.2 Å counts as broken.", "known_errors": ["r²SCAN+rVV10's adsorption energies of water, with no vibrations, against 10 heats measured on oxides' powders: 39% off on average (our mark is 25%), and 10 are too large in size; the changes between them are 59% off (mark 50%), and 26 of 33 go the right way. This missed our marks.", "r²SCAN+rVV10's adsorption energies of water and ammonia, with no vibrations, against 6 from thermal desorption off single faces of TiO2 and MgO: 24% off on average (our mark is 25%), and 5 are too large in size; the changes between them are 40% off (mark 50%), and 6 of 6 go the right way. This met our marks.", "r²SCAN+rVV10's surface energies with water, against 7 measured on powders: 62% off on average (our mark is 25%), and 0 are too large in size; the changes between them are 92% off (mark 50%), and 13 of 17 go the right way. This missed our marks.", "The crystals' ionisation energies in HSE06, one-shot or self-consistent, against 9 from photoemission on oxides and GaN: 7% off on average (our mark is 10%), and 3 are too large in size; the changes between them are 71% off (mark 50%), and 24 of 27 go the right way. This missed our marks.", "A search with twice the effort, from another seed, found a lower form, by over 0.02 J/m², in 3 of 34 films with an ending or moved ions that keep their phase. The largest gain was 0.09 J/m², or 8% of their mean surface energy.", "The records give the forms so found, but a film with no such start may have missed as much.", "With hydrogen on the faces, the levels depend on which of several nearly tied arrangements is lowest. In 33 of our first 94 watered films with several forms, those within 0.1 eV of each other differed by over 0.5 eV in the vacuum's step, and by up to 1.9 eV, or 30% of an ionisation energy.", "In PBEsol, Quantum ESPRESSO's energies for each area differ from VASP's by 1.1% on average, in 82 of our bare films.", "On average over the 348 of our bare HfO2 films that had both, one-shot HSE06 differs from self-consistent HSE06 by 0.3% in the energy for each area, +0.05 eV (+0.6%) in the ionisation energy and +0.13 eV (+2.5%) in the gap.", "Another code, our DFT code, with its own PAW files, puts the polar, antipolar and tetragonal crystals' r²SCAN+rVV10 energies over the monoclinic's within 2.1 meV per cation of VASP's, and within 3.5%."], "thickness_at_the_crystal's_density_nm": 1.42, "r²SCAN+rVV10_phase": "Of the 162 bonds that its middle has as cut, it has broken 0, and it has made 0 new. As vectors they lie 0.05 Å from the crystal's. The coordination there is 6.8. So it keeps its phase.", "energies": {"about": "The film's energy over that of its crystal and the gases, for the area of its two faces, so it's their mean. The cell takes up 6 H2O, as free molecules at 0 K.", "surface_energy_J_per_m2": {"r²SCAN+rVV10": 0.724, "r²SCAN": 0.544, "PBEsol": 0.486, "LDA": 0.489, "one-shot HSE06": 0.491, "spread_as_percent_of_the_main_value": 33}, "the_compound's_usual_phase": "monoclinic (P2₁/c)", "the_film's_energy_over_that_phase's_crystal_and_the_gases_meV_per_cation": {"r²SCAN+rVV10": 233.0, "r²SCAN": 201.3, "PBEsol": 182.5, "LDA": 170.1, "one-shot HSE06": 198.5}, "its_own_crystal's_part_of_that_meV_per_cation": {"r²SCAN+rVV10": 24.0, "r²SCAN": 44.1, "PBEsol": 42.3, "LDA": 28.9, "one-shot HSE06": 56.9}, "coverage": "4.06 × (H2O taken up) per nm²", "energy_of_the_change_from_the_bare_film_eV": {"for": "each (H2O taken up)", "r²SCAN+rVV10": -1.948, "r²SCAN": -1.83, "PBEsol": -1.73, "LDA": -2.099, "one-shot HSE06": -1.703, "methods_agree_on_the_sign": "yes"}}, "r²SCAN+rVV10_stress": {"about": "The film's stress beyond its crystal's, as the mean of its two faces. It's positive where a face would shrink, and x is along the cell's first axis.", "surface_stress_N_per_m": {"xx": -1.04, "yy": 1.34, "xy": -0.05}}, "levels_eV": {"the_top's_vacuum_over_the_bottom's": {"r²SCAN+rVV10": 0.37, "r²SCAN": 0.37, "PBEsol": 0.37, "LDA": 0.39}, "about_the_edges": "Against the vacuum beside each face. The film's own edges are its last filled and first empty levels, wherever in the film they lie. The crystal's edges are those of the bulk, placed by the mean potential at the middle layers' cations, so they leave out surface states and confinement.", "the_film's_own_edges": {"r²SCAN+rVV10": {"top": {"ionisation_energy": 7.14, "electron_affinity": 2.4}, "bottom": {"ionisation_energy": 6.77, "electron_affinity": 2.03}, "gap": 4.74}, "one-shot HSE06": {"top": {"ionisation_energy": 7.93, "electron_affinity": 1.91}, "bottom": {"ionisation_energy": 7.56, "electron_affinity": 1.54}, "gap": 6.02}}, "the_crystal's_edges": {"r²SCAN+rVV10": {"top": {"ionisation_energy": 7.38, "electron_affinity": 2.49}, "bottom": {"ionisation_energy": 7.02, "electron_affinity": 2.12}, "gap": 4.9}, "one-shot HSE06": {"top": {"ionisation_energy": 8.14, "electron_affinity": 1.99}, "bottom": {"ionisation_energy": 7.77, "electron_affinity": 1.63}, "gap": 6.15}}, "change_in_the_crystal's_ionisation_energy_from_the_bare_film_as_the_faces'_mean": {"r²SCAN+rVV10": 0.67, "one-shot HSE06": 0.68, "methods_agree_on_the_sign": "yes"}}, "r²SCAN+rVV10_structure": {"about": "Coordinations are Hoppe's effective ones, with their weighted bond lengths. An anion's charge is Bader's, with its hydrogens'. A face's anions are those down to 1.2 Å under its outer layer of cations.", "space_group_within_0.05_A": "P1", "its_cut_leaves_two_like_faces": true, "the_crystal": {"coordination": 6.9, "bond_A": 2.132, "bader_charge_e": 2.66, "anions": ["8 O on 3 cations at 2.10 Å, -1.33 e", "8 O on 4 cations at 2.17 Å, -1.34 e"]}, "layers_of_cations_from_the_top": {"coordination": [5.7, 6.8, 6.8, 6.9, 6.9, 6.8, 6.8, 5.7], "bond_A": [2.077, 2.133, 2.132, 2.132, 2.132, 2.132, 2.133, 2.074], "bader_charge_e": [2.63, 2.66, 2.66, 2.66, 2.66, 2.66, 2.66, 2.63]}, "spacings_between_them_A": [1.661, 1.834, 1.754, 1.787, 1.755, 1.83, 1.661], "their_changes_from_the_crystal's_percent": [-6.3, 3.4, -1.1, 0.8, -1.0, 3.2, -6.3], "each_face's_anions_and_any_foreign_ones_inside": {"top": ["6 O on 3 cations at 2.09 Å, -1.30 e", "3 OH on 1 cation at 1.98 Å, -0.65 e", "3 OH on 2 cations at 2.18 Å, -0.70 e"], "bottom": ["6 O on 3 cations at 2.09 Å, -1.30 e", "3 OH on 1 cation at 1.97 Å, -0.65 e", "3 OH on 2 cations at 2.19 Å, -0.69 e"]}, "cell_A": [[5.215, 0.0, 0.0], [0.0, 14.184, 0.0], [0.0, 0.0, 31.9]], "fractional_positions": {"H": "0.0089 0.6381 0.7806; 0.9435 0.8017 0.7570; 0.6743 0.1248 0.7513; 0.6775 0.2676 0.7210; 0.3184 0.3005 0.7176; 0.4579 0.7139 0.7148; 0.9570 0.4440 0.2846; 0.9832 0.8425 0.2822; 0.5655 0.8847 0.2519; 0.4372 0.3559 0.2429; 0.3830 0.0556 0.2257; 0.5102 0.5195 0.2194", "O": "0.9785 0.6681 0.7542; 0.9468 0.8665 0.7472; 0.7959 0.1740 0.7452; 0.1333 0.2881 0.7171; 0.2292 0.5102 0.7011; 0.6375 0.3198 0.7007; 0.2317 0.0182 0.7000; 0.7367 0.5292 0.6923; 0.7589 0.0321 0.6888; 0.3702 0.7053 0.6885; 0.8574 0.7609 0.6744; 0.3751 0.1616 0.6610; 0.2722 0.8832 0.6468; 0.2437 0.3833 0.6437; 0.8757 0.1965 0.6432; 0.7427 0.9061 0.6335; 0.7607 0.4081 0.6334; 0.1300 0.5923 0.6321; 0.6346 0.6315 0.6177; 0.1273 0.0300 0.6067; 0.2387 0.7583 0.5892; 0.6248 0.0720 0.5889; 0.2636 0.2573 0.5874; 0.3783 0.4666 0.5785; 0.7612 0.7793 0.5784; 0.7430 0.2808 0.5776; 0.8773 0.5059 0.5589; 0.3772 0.9043 0.5509; 0.8775 0.9449 0.5335; 0.2613 0.6314 0.5332; 0.2398 0.1305 0.5320; 0.7371 0.6532 0.5224; 0.7632 0.1541 0.5223; 0.1273 0.3406 0.5219; 0.6245 0.3798 0.5039; 0.1245 0.7785 0.4957; 0.6276 0.8179 0.4779; 0.2368 0.5051 0.4773; 0.2637 0.0043 0.4770; 0.7398 0.0277 0.4674; 0.7613 0.5270 0.4666; 0.3765 0.2139 0.4661; 0.8773 0.2540 0.4486; 0.3775 0.6522 0.4410; 0.2430 0.8775 0.4222; 0.8772 0.6915 0.4211; 0.2609 0.3794 0.4211; 0.7640 0.9009 0.4123; 0.7386 0.4006 0.4107; 0.1255 0.0857 0.4104; 0.6276 0.1284 0.3928; 0.1349 0.5275 0.3817; 0.6305 0.5658 0.3676; 0.2604 0.7491 0.3672; 0.2413 0.2521 0.3660; 0.7384 0.7761 0.3559; 0.3765 0.9590 0.3557; 0.7705 0.2763 0.3534; 0.8728 0.9972 0.3382; 0.3568 0.3973 0.3253; 0.8692 0.4528 0.3110; 0.2618 0.1243 0.3107; 0.2356 0.6293 0.3073; 0.1279 0.8339 0.3011; 0.7361 0.1437 0.3005; 0.7265 0.6483 0.2987; 0.6294 0.8654 0.2793; 0.4389 0.2909 0.2524; 0.4761 0.4897 0.2457; 0.4512 0.0049 0.2422", "Hf": "0.0277 0.1416 0.6960; 0.0030 0.6341 0.6942; 0.9746 0.9114 0.6903; 0.9684 0.4074 0.6889; 0.4610 0.5162 0.6451; 0.4699 0.0204 0.6451; 0.5382 0.2752 0.6355; 0.5444 0.7743 0.6354; 0.0397 0.8918 0.5863; 0.0407 0.3890 0.5837; 0.9665 0.1480 0.5813; 0.9663 0.6467 0.5800; 0.4637 0.7634 0.5305; 0.4674 0.2607 0.5288; 0.5362 0.0236 0.5266; 0.5330 0.5203 0.5254; 0.0327 0.6382 0.4743; 0.0364 0.1343 0.4728; 0.9678 0.8977 0.4708; 0.9636 0.3950 0.4693; 0.4658 0.5120 0.4198; 0.4672 0.0095 0.4177; 0.5395 0.7696 0.4161; 0.5401 0.2669 0.4135; 0.0430 0.3847 0.3643; 0.0385 0.8833 0.3639; 0.9706 0.1387 0.3548; 0.9597 0.6433 0.3546; 0.4642 0.7505 0.3110; 0.4730 0.2474 0.3096; 0.5021 0.5242 0.3058; 0.5367 0.0199 0.3029"}}, "run_times": ["a crystal's r²SCAN+rVV10 relaxation in VASP, with steps from PET-MAD, 2 runs (12 to 24 atoms): 473 to 482 s each on 16 vCPUs (AMD EPYC).", "a search of the faces with the learned potential PET-MAD, 14 runs (96 to 114 atoms): 369 to 2,239 s each on 16 vCPUs (AMD EPYC, Intel Xeon).", "a film's r²SCAN+rVV10 relaxation in VASP, with steps from PET-MAD, 9 runs (96 to 114 atoms): 657 to 2,421 s each on 32 vCPUs (AMD EPYC, Intel Xeon).", "relaxations with the learned potential PET-MAD, 7 runs (96 to 114 atoms): 47 to 146 s each on 8 vCPUs (AMD EPYC).", "a film's single points in VASP, in r²SCAN+rVV10, r²SCAN, PBEsol and the LDA, with Bader's charges by critic2, 2 runs (96 to 114 atoms): 2,401 to 3,188 s each on 32 vCPUs (AMD EPYC).", "a film's one-shot HSE06 single point in VASP, after one in r²SCAN+rVV10, 2 runs (96 to 114 atoms): 3,210 to 3,295 s each on 32 vCPUs (AMD EPYC).", "a crystal's single points in VASP, in r²SCAN+rVV10, r²SCAN, PBEsol and the LDA, with Bader's charges by critic2, 3 runs (12 to 24 atoms): 176 to 378 s each on 16 vCPUs (AMD EPYC).", "a crystal's one-shot HSE06 single point in VASP, after one in r²SCAN+rVV10, 2 runs (24 atoms): 238 to 695 s each on 16 vCPUs (AMD EPYC).", "a crystal's one-shot HSE06 single point in VASP, after one in r²SCAN+rVV10 (12 atoms): 135 s on 8 vCPUs (AMD EPYC).", "a molecule's r²SCAN+rVV10 relaxation in VASP, and its single points in the other functionals (3 atoms): 457 s on 16 vCPUs (AMD EPYC)."]}